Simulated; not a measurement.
{"formula": "FeCo6", "space_group": "C2/m", "property": "electric field gradients and quadrupole couplings", "method": {"name": "r²SCAN", "program": "dft", "known_error": "In our tests on 74 crystals, none a known magnet or with a U, 83 quadrupole couplings lay typically 10% from the measured ones, but small ones can be far off, and in four salts with nearly degenerate d orbitals Fe's Mössbauer splittings were mostly 1.6 to 3 times too large."}, "notes": ["The gradients are for atoms at rest. Vzz is the tensor's principal value of largest size. A coupling is the size of eQVzz/h, for the isotope's tabulated quadrupole moment Q (Stone, IAEA, INDC(NDS)-0833, 2021). A site's number counts its element's sites in the structure's order.", "The gradients are those of the magnetic state, whose order, uneven filling of the orbitals or slight distortion can give a site a gradient or an asymmetry that the structure's symmetry forbids. Where it makes a site's atoms differ, the largest is given. An NQR line leaves out the hyperfine field of that order, which would split it.", "The remaining notes are on the crystal's structure and ground state.", "r²SCAN puts the magnetic metals Cr, Fe and Co too low in energy beside many of their compounds, so one that has been made can seem unstable, most of all where that element is among its competing phases.", "r²SCAN can give a metal moments that are too large, or that the real one lacks, and can choose the wrong order."], "caution": "Some of these results are doubtful; see the notes after them.", "structure": {"cell": {"a": 8.429, "b": 3.969, "c": 4.662, "beta": 95.77}, "sites": [["Fe", "2a", 0, 0, 0], ["Co", "4i", 0.1432, 0, 0.5753], ["Co", "4i", 0.2847, 0, 0.1434], ["Co", "4i", 0.4278, 0, 0.7135]], "relaxed_in": "r²SCAN", "starting_structure": "a calculated one from the Alexandria database"}, "values": {"sites": {"Fe": {"Vzz_1e21_V_per_m2": 0.4, "asymmetry": 0.67}, "Co1": {"Vzz_1e21_V_per_m2": -1.07, "asymmetry": 0.11, "Vzz_axis": "along its bonds to Co and Fe", "isotope": "59Co", "quadrupole_coupling_size_MHz": 10.9, "highest_NQR_line_MHz": 2.33}, "Co2": {"Vzz_1e21_V_per_m2": -0.98, "asymmetry": 0.0, "Vzz_axis": "along its bonds to Co and Fe", "isotope": "59Co", "quadrupole_coupling_size_MHz": 9.93, "highest_NQR_line_MHz": 2.13}, "Co3": {"Vzz_1e21_V_per_m2": 0.93, "asymmetry": 0.92, "Vzz_axis": "at 44° to its shortest bond (to Co)", "isotope": "59Co", "quadrupole_coupling_size_MHz": 9.47, "highest_NQR_line_MHz": 1.84}}}, "ground_state": {"method": "r²SCAN", "program": "dft", "energy_above_hull_meV_per_atom": 6, "magnetic_order": "ferromagnetic"}, "notes_on_the_results": {"notes": ["By Löwdin's projections, Co1's d orbitals hold 7.72 electrons, and dxy + dx²−y² − (dxz + dyz)/2 − dz² is −0.04, with z along the axis of Vzz; Co2's d orbitals hold 7.72 electrons, and dxy + dx²−y² − (dxz + dyz)/2 − dz² is −0.04, with z along the axis of Vzz; Co3's d orbitals hold 7.74 electrons, and dxy + dx²−y² − (dxz + dyz)/2 − dz² is +0.04, with z along the axis of Vzz. These counts move charge from anions to cations, so they compare only between sites with like neighbours, and to about 0.03 electron. A positive imbalance makes Vzz more positive, but uneven p orbitals, which aren't counted, often outweigh it.", "At Fe, a coarser mesh of k-points may change the gradient by up to a quarter, or by 0.04 × 10²¹ V/m² where it is small.", "Where the asymmetry is near 1, Vzz's sign and axis say little."]}, "run_times": {"this_property": ["r²SCAN single point with electric field gradients, 2 runs (7 atoms, spin-polarised): 95 s (2,560 k-points) and 2.7 min (5,400 k-points) on 16 vCPUs (AMD EPYC).", "r²SCAN single point (7 atoms, 1,200 k-points, spin-polarised): 71 s on 16 vCPUs (AMD EPYC).", "Together these used 88 vCPU-minutes."]}}